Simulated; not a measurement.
{"material": "amorphous Ta₅₂Zn₁₉Ti₁₇Ge₁₂ oxide", "nominal_atomic_percent": {"Ge": 3.91, "O": 67.43, "Ta": 16.94, "Ti": 5.54, "Zn": 6.19}, "how_its_cells_were_made": "The learned potential PET-MAD-S 1.6 cooled 6 melts of about 100 atoms (starting temperature 3600 to 4300 K) at 80 to 95 K/ps, with its pressure corrected to DFT's, to 45% of their starting temperature, and then to 300 K in a few ps. VASP, in r²SCAN+rVV10 without spin, then relaxed each glass's atoms and volume at 0 K. Springs kept the hot anions from pairing. So fast a quench leaves more disorder than a real glass has, and the composition may really crystallise or unmix.", "cell": "Number 5 of 6. One cell's values scatter about the glass's.", "atoms_in_the_cell": {"Ge": 4, "O": 66, "Ta": 16, "Ti": 6, "Zn": 6}, "structure": {"method": "A learned potential's quench, last relaxed in r²SCAN+rVV10 by our DFT code.", "cubic_cell_side_angstrom": 10.772, "positions_angstrom": {"Ge": [[2.63, 5.08, 6.53], [8.07, 2.46, 3.91], [6.42, 5.22, 2.88], [0.85, 6.57, 3.45]], "O": [[6.27, 4.19, 7.91], [6.14, 10.05, 1.98], [3.99, 1.37, 9.23], [4.49, 9.89, 10.29], [7.85, 4.19, 3.3], [2.85, 4.08, 5.1], [7.6, 0.29, 10.4], [10.4, 5.49, 2.84], [2.76, 8.43, 1.02], [9.33, 4.61, 8.44], [3.22, 6.59, 5.95], [9.63, 1.57, 8.18], [1.28, 2.4, 3.34], [6.95, 1.68, 2.74], [4.82, 7.54, 2.54], [3.71, 4.57, 7.81], [9.17, 2.98, 6.3], [9.06, 1.14, 4.55], [5.07, 0.12, 4.6], [5.24, 4.53, 1.8], [6.28, 1.73, 8.42], [9.15, 5.6, 0.14], [0.98, 4.91, 7.09], [10.12, 10.13, 6.45], [4.43, 9.99, 7.2], [1.52, 0.89, 0.19], [0.35, 6.9, 5.06], [10.38, 7.64, 7.46], [6.84, 2.83, 5.18], [8.55, 5.81, 5.81], [8.74, 10.76, 2.17], [4.26, 2.24, 2.85], [0.59, 10.54, 2.41], [7.6, 6.12, 1.99], [4.96, 8.35, 5.37], [2.53, 3.01, 1.04], [2.88, 8.65, 3.98], [2.06, 8.59, 8.9], [5.57, 7.09, 7.86], [7.96, 3.29, 0.48], [0.67, 8.08, 2.54], [4.69, 3.79, 9.97], [8.47, 7.6, 9.37], [6.55, 9.68, 8.67], [10.28, 9.93, 9.21], [0.08, 3.78, 0.91], [5.53, 5.68, 4.31], [1.94, 9.14, 6.4], [1.53, 0.22, 8.18], [0.95, 2.34, 6.2], [0.84, 2.78, 9.01], [4.04, 2.13, 6.48], [9.04, 8.32, 1.12], [9.92, 1.4, 0.33], [5.63, 1.58, 0.59], [6.65, 5.69, 10.07], [7.3, 0.22, 6.51], [9.38, 2.58, 2.47], [3.67, 10.44, 2.18], [3.87, 6.43, 9.95], [2.53, 0.41, 4.73], [7.75, 8.32, 6.44], [2.53, 6.12, 3.3], [6.27, 8.03, 0.26], [9.14, 8.46, 4.11], [0.84, 6.37, 10.16]], "Ta": [[4.67, 2.8, 8.18], [0.34, 0.95, 9.47], [2.32, 7.38, 10.24], [9.38, 7.41, 5.8], [8.99, 0.88, 6.41], [8.05, 1.43, 1.07], [4.95, 8.91, 1.18], [2.25, 2.29, 4.94], [6.08, 8.7, 7.12], [4.38, 3.05, 1.02], [9.22, 4.55, 1.7], [9.73, 9.25, 2.53], [4.05, 6.93, 4.2], [3.45, 9.75, 5.54], [10.57, 3.46, 7.58], [0.75, 2.16, 1.5]], "Ti": [[5.2, 0.68, 2.9], [5.78, 0.46, 9.69], [5.26, 5.6, 8.99], [2.11, 9.53, 2.47], [7.85, 7.06, 0.2], [0.55, 9.3, 7.63]], "Zn": [[3.22, 10.31, 8.84], [7.75, 4.14, 9.5], [10.01, 6.37, 9.1], [8.41, 9.51, 9.46], [7.53, 4.26, 6.36], [5.82, 1.37, 5.9]]}}, "density": {"method": "The volume that VASP's r²SCAN+rVV10 gave after the learned potential's quench.", "known_error": "It was 4% from the measured density (root mean square) in 45 oxide glasses and dense films.", "g_per_cm3": 6.54}, "thermal_conductivity": {"method": "Calculated by the harmonic theory of Allen and Feldman, in r²SCAN+rVV10 without spin, by our plane-wave PAW DFT code. That relaxed the cell's atoms again at its volume, to 0.003 eV/Å, and found its force constants by perturbation theory, at 500 eV and Γ. They were interpolated to 4×4×4 wavevectors, with the long-ranged forces of the Born charges. A mode's diffusivity sums its couplings to the others by the heat flux, and we gave that sum's delta function a Gaussian's standard deviation of 1.1 meV, which is four spacings of the lower half of the modes. The modes have Bose–Einstein statistics, and the structure is frozen at every temperature. Anharmonicity, the long free paths of sound waves, any electrons' heat and a film's interfaces are left out.", "known_error": "It usually reads low, and it failed its check on films. For about 55 bulk oxide glasses at room temperature, it gave a median 0.8 of the measured value, and 0.65 to 1.1 for eight in ten. About a quarter of those were measured as diffusivities, which we multiplied by our own heat capacities. For 19 oxide and nitride films the median was 0.8 too, but that range was 0.5 to 1.6, and it predicted the changes between one laboratory's films no better than assuming none. In–Zn and In–Ga–Zn oxides read 0.45 to 0.75, and no oxide of Hf or Zr could be checked. Other temperatures are nearly unchecked, and the cold values can be much lower still, as Si₃N₄'s was at 100 K.", "cautions": ["Some of these results are doubtful; see the notes after them."], "at_300_k_w_per_m_k": 0.743, "along_x_y_and_z_at_300_k_w_per_m_k": [0.799, 0.724, 0.705], "by_temperature_w_per_m_k": {"100 K": 0.372, "150 K": 0.51, "200 K": 0.611, "250 K": 0.687, "300 K": 0.743, "400 K": 0.817, "500 K": 0.861, "600 K": 0.888}, "notes_on_the_results": {"cautions": ["In this cell, some interpolated modes away from Γ are imaginary, and are left out."]}}, "dielectric_response": {"method": "Perturbation theory in r²SCAN+rVV10 by our DFT code, on a shifted 2×2×2 mesh, with the ions' part from the harmonic modes at Γ. One soft mode can dominate that part in a cell.", "known_error": "These weren't themselves checked against measurements. In 356 oxide cells both constants were a median 2% above those of a method in VASP, whose static constant erred by about 25% against measured oxides. That one was 1.6 to 1.8 times too high for five of nine films with much La or Zr, and only 0.4 to 0.6 of the four highest measured constants, those of Nb₂O₅, SrTa₂O₆, LaLuO₃ and a bismuth borate.", "electronic_dielectric_constant": 4.37, "static_dielectric_constant": 19.6, "mean_born_charges_e": {"Ge": 4.04, "O": -2.39, "Ta": 5.93, "Ti": 5.32, "Zn": 2.4}}, "run_times": ["r²SCAN+rVV10 relaxation, perturbation theory with a field and Allen–Feldman sums in our DFT code (98 atoms): 574 s on 16 vCPUs (AMD EPYC)."]}